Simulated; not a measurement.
{"formula": "C6H14CuN2O6", "space_group": "P2_1", "property": "band gap and magnetic moments under pressure", "method": {"name": "r²SCAN+rVV10, from cells of slightly less and more volume with the shape and atoms relaxed, at 0 K", "program": "dft", "known_error": "In our tests of r²SCAN on nine mostly stiff crystals without moments, the gap's dE/d ln V was on average 1.0 eV from the measured one and its dE/dP 7 meV per GPa, though a soft crystal's error per GPa can be many times that, and those tests say nothing of a magnet's slopes."}, "notes": ["Its molecules, chains or layers are only weakly bound to one another, so the modulus, and any slope per GPa, is rough.", "The remaining notes are on the crystal's structure and ground state.", "r²SCAN binds monovalent Cu in oxides too weakly against divalent Cu and the metal, by about 0.1 eV for each Cu atom in our test against measurement. So it makes Cu₂O unstable against CuO and Cu, though the real one is stable.", "Without a U, the gap in r²SCAN+rVV10 of a compound with moments on an open d shell can be several times too narrow.", "r²SCAN+rVV10 can choose the wrong magnetic order, or give one to a crystal that really has none."], "caution": "Some of these results are doubtful; see the notes after them.", "values": {"gap_slope_with_pressure_meV_per_GPa": 6.3, "gap_slope_with_log_volume_eV": -0.13, "least_direct_gap_slope_with_log_volume_eV": -0.18, "log_moment_slope_with_log_volume": null, "hydrostatic_bulk_modulus_GPa": 20.0}, "structure": {"cell": {"a": 5.107, "b": 8.455, "c": 11.144, "beta": 101.3}, "sites": [["N", "2a", 0.1084, 0, 0.2608], ["N", "2a", 0.2813, 0.2877, 0.3178], ["H", "2a", -0.0194, 0.6917, 0.1729], ["H", "2a", 0.0484, 0.4617, 0.8041], ["H", "2a", 0.0771, 0.9905, 0.7971], ["H", "2a", 0.1001, 0.1362, 0.6856], ["H", "2a", 0.1794, 0.9038, 0.313], ["H", "2a", 0.2758, 0.7489, 0.9065], ["H", "2a", 0.0966, 0.7989, 0.9995], ["H", "2a", 0.2455, 0.0712, 0.1015], ["H", "2a", 0.2516, 0.5211, 0.0012], ["H", "2a", 0.4007, 0.3629, 0.9843], ["H", "2a", 0.3657, 0.7096, 0.4425], ["H", "2a", 0.4171, 0.5624, 0.224], ["H", "2a", 0.4252, 0.9347, 0.5777], ["H", "2a", 0.4865, 0.9736, 0.2117], ["Cu", "2a", 0.0065, 0.1707, 0.3678], ["C", "2a", 0.0094, 0.6007, 0.2435], ["C", "2a", 0.1987, 0.4478, 0.4817], ["C", "2a", 0.3047, 0.5801, 0.2969], ["C", "2a", 0.3217, 0.0581, 0.1999], ["C", "2a", 0.3609, 0.433, 0.3816], ["C", "2a", 0.4291, 0.2165, 0.2507], ["O", "2a", 0.0164, 0.3498, 0.4876], ["O", "2a", 0.2241, 0.4095, 0.9786], ["O", "2a", 0.2497, 0.5672, 0.5512], ["O", "2a", 0.261, 0.7431, 0.994], ["O", "2a", 0.3528, 0.7683, 0.7712], ["O", "2a", 0.4151, 0.7178, 0.3625]], "relaxed_in": "r²SCAN+rVV10", "starting_structure": "a measured one from the Crystallography Open Database"}, "ground_state": {"method": "r²SCAN+rVV10", "program": "dft", "energy_above_hull_meV_per_atom": 139, "band_gap_eV": 1.74, "magnetic_order": "antiferromagnetic"}, "notes_on_the_results": {"notes": ["With 2% less and more volume (steps of 0.02 in ln V), and the shape and atoms relaxed, in the same magnetic order, the pressure changes by +0.43 and −0.36 GPa, which is a bulk modulus of 20.0 GPa. Each 1% of volume changes a by 0.28%, b by 0.13% and c by 0.52%, and the angles too.", "The r²SCAN+rVV10 gap changes by +3 meV when squeezed and by −2 meV when stretched, so dE/d ln V is −0.13 eV and dE/dP is 6.3 meV per GPa.", "The least direct gap changes by +4 meV when squeezed and by −4 meV when stretched, so its dE/d ln V is −0.18 eV and its dE/dP is 9.2 meV per GPa.", "The moments are too weak for a slope, at 0.039 μB per atom. From the squeezed cell to the stretched one, the integral of the spin density's size is 0.039, 0.039 and 0.039 μB per atom.", "A slope of under 1 eV in the volume is within the method's error, so even its sign is unsure.", "The remaining notes are on the crystal's structure and ground state.", "Its volume ends 8% smaller than in the measured structure from which it began. The calculation leaves out thermal and zero-point expansion."]}, "run_times": {"this_property": ["r²SCAN+rVV10 relaxation in a fixed cell, 7 runs (58 atoms, 96 k-points, spin-polarised): from 2.8 min (5 steps) to 6.2 min (9 steps) on 16 vCPUs (AMD EPYC), summing to 32 min.", "r²SCAN+rVV10 single point with band energies, 3 runs (58 atoms, 96 k-points, spin-polarised): from 84 s (bands at 35 k-points) to 2.0 min (bands at 83 k-points) on 16 vCPUs (AMD EPYC), summing to 4.9 min.", "Together these used 9.9 vCPU-hours."]}}